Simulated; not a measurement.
{"formula": "Y4InTe2Se", "space_group": "P2/m", "property": "optical response and colour of a metal", "method": {"name": "r²SCAN+rVV10", "program": "dft", "known_error": "In our tests on 21 metals, its reflectance near 633 nm missed the measured one by 4 percentage points in the median, but by 19 to 28 in copper, TiN and AuAl₂, and in an earlier test by 38 in VN."}, "notes": ["The spectrum is that of independent particles, without local fields or spin–orbit coupling. The free electrons' damping isn't calculated, but taken as 0.1 eV. The transitions between bands are smeared by 0.1 eV, and their lifetimes, which would smooth peaks and dips, are left out.", "A reflectance is a flat surface's at normal incidence, and the colour is that of its mirror reflection in daylight. They and ε are means over polarisations. The film is free-standing and has that mean ε, and the sunlight is AM1.5G. The sphere is far smaller than the wavelength, and a value for a range is a mean over photon energy.", "The lowest plasmon is taken as the first energy at which ε₁ rises through zero with an ε₂ under 2, or under 5 if that zero is sharp. The strongest peak of energy loss can lie far higher. Over 8 eV ε₁ often grazes zero, so the plasmon can be many eV wide, and another zero could have counted. Its energy hasn't been tested against measurement."], "structure": {"cell": {"a": 7.429, "b": 4.242, "c": 7.513, "beta": 108.98}, "sites": [["Y", "2m", 0.2574, 0, 0.7719], ["Y", "2n", 0.2464, 0.5, 0.2355], ["In", "1a", 0, 0, 0], ["Te", "1f", 0, 0.5, 0.5], ["Te", "1g", 0.5, 0, 0.5], ["Se", "1e", 0.5, 0.5, 0]], "relaxed_in": "r²SCAN+rVV10", "starting_structure": "a calculated one from the Alexandria database"}, "values": {"unscreened_plasma_energy_of_free_electrons_eV": 3.33, "least_unscreened_plasma_energy_over_polarisations_eV": 2.99, "polarisation_of_plasmon_and_onset": "in the direction in which the crystal conducts best", "lowest_plasmon_eV": 14.21, "interband_onset_eV": null, "reflectance_percent": {"450 nm": 31, "550 nm": 36, "633 nm": 37, "650 nm": 38}, "permittivity_at_633_nm": {"ε1": 2.2, "ε2": 9.3}, "interband_ε2": {"0.5 eV": 15, "0.75 eV": 18, "1 eV": 17, "1.25 eV": 14, "1.5 eV": 12, "2 eV": 9.0, "3 eV": 6.5, "5 eV": 7.5}, "colour_CIELAB": {"L*": 66, "a*": -1, "b*": 6, "C*": 6}, "sunlight_absorbed_by_an_opaque_piece_percent": 58, "daylight_through_a_10_nm_film_percent": 45, "width_of_hyperbolic_range_eV": 0.0, "absorption_of_a_small_sphere_in_water_um2_per_um3": {"400 to 700 nm": 21, "700 to 1350 nm": 9.9}, "mean_interband_ε2_from_800_to_2500_nm": 16}, "ground_state": {"method": "r²SCAN+rVV10", "program": "dft", "energy_above_hull_meV_per_atom": 46, "magnetic_order": "none"}, "notes_on_the_results": {"notes": ["The free electrons' plasma energy is 3.33 eV (3.6 at 31° from a, 3.4 along b and 3.0 at 50° from c). The plasmon is given for light polarised in the direction in which the crystal conducts best. That polarisation's ε₁ first rises through zero at 0.75 eV, but with an ε₂ of 14 that is too damped to count as a plasmon. The lowest zero that is sharp, or has little loss, is the plasmon at 14.21 eV.", "Up to 8 eV, the mean ε₂ of the transitions between bands has local peaks of 19 at 0.8 eV and 7.7 at 4.8 eV. For light polarised in the direction in which the crystal conducts best, the ε₂ of the transitions between bands is already over 1 at 0.3 eV, the lowest energy that is looked at, so no onset is given. A clear window, in which it stays under 1 just above the plasmon, is looked for only where the plasmon lies under 5 eV.", "At 633 nm, depending on the polarisation, the reflectance runs from 35 to 38%, a contrast of 3 points.", "The absorption of a small sphere of it in water has no strong, clear peak between 0.5 and 5 eV, but rises to 45 μm² per μm³ by 5 eV. The sphere's plasmon needs ε₁ near −3.5 and a small ε₂.", "From 0.76 eV to 1.65 eV, ε₁ is negative for one polarisation and positive for another, and that is the widest of several such stretches. But to count as hyperbolic it has to be larger in size than ε₂ in both, and no such range is 0.05 eV wide. Within that stretch it comes nearest at 0.85 eV, where ε is −6.7 + 23i along b and 3.8 + 17i at 22° from a."]}, "run_times": {"this_property": ["r²SCAN+rVV10 single point with independent-particle optics (8 atoms, 250 k-points, 136 bands, k·p interpolation between the k-points): 42 s on 16 vCPUs (AMD EPYC)."]}}